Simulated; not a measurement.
{"property": "adsorption energy", "adsorbate": "Ti(OEt)4", "adsorbate_name": "tetraethoxotitanium", "adsorbate_formula": "C8H20O4Ti", "surface": "bare C54-TiSi₂(001)", "series": ["Adsorption of compounds of Ti on bare C54-TiSi₂(001), changing the ligands"], "definition": "The energy of the slab with one adsorbate, less those of the relaxed clean slab and the free adsorbate, so that a negative one means binding. It has no zero-point, thermal or spin–orbit term.", "method": "Plane-wave PAW DFT, with a dipole correction and Gaussian smearing of 0.2 eV, extrapolated to none. r²SCAN+rVV10 relaxed the slabs at a cutoff of 570 eV with a shifted 2×2 mesh, and their energies are single points with a Γ-centred 3×3 mesh. rev-vdW-DF2, vdW-DF2 and optB88-vdW each relaxed the lowest structure and its references again, with no search of its own (so a looser form may be lower in it) and with the slab scaled to its own lattice, at 510 eV (570 for vdW-DF2 and optB88-vdW). The free adsorbate is in a box, at Γ with 0.01 eV of smearing, relaxed from a conformer that the learned potential OrbMol chose. The DFT code's cutoffs are the middle of a smooth edge, and its single points have its search for lower electronic states. The slab's runs have no spin, and that with the adsorbate was tested for a magnetic state.", "slab": "The slab was cut from the bulk crystal, with 4 atomic layers. The lowest 2 are held at the bulk's places. Its cell has 32 Ti and 64 Si, and one adsorbate on one side, which is 0.64 per nm².", "search": "The learned potential PET-MAD with D3 and another learned potential proposed poses from 240 starts and 48 further moves. DFT took a few steps in 10 trials, and went on to relax 5. The search was for the whole molecule, and didn't look for its reactions, whose products may lie much lower. Starts were put in contact, so a barrier may lie between the gas and a structure here.", "known_errors": "This sort of face wasn't checked against measurements. On others r²SCAN+rVV10 mostly bound small adsorbates too strongly, with mean errors of 23% for atoms, radicals and CO on bare metals, 31% for other molecules there and 41% on bare conducting compounds. Against the RPA on its own structures, on Cu, Ru, Mo and TiN, r²SCAN+rVV10 bound molecules more strongly by 0.42 eV on average (44%, in 38 cases), and atoms and radicals by 0.45 eV (12%, in 17). rev-vdW-DF2 did so by 21% and 13%. In 70 random cases, two searches that were at least as thorough as this one differed by over 0.05 eV in five (by up to 1.2 eV, or about 50%), and in a sixth only one of them found a minimum with the molecule whole. So a lower structure is missed in a few per cent or more. In 25 cases, 1.3 to 2 times the area moved the energy by 0.02 eV on average (1%), and 0.19 at most. On ten metallic faces two more held layers moved CO's and O's energies by 0.06 eV on average (2%), and by 0.13 at most.", "notes": ["This four-layer slab takes a slight (2×1) distortion, which is calculated and not a measured one.", "The energies count from a single molecule, but its vapour can be largely dimers or larger clusters, from which it would bind less strongly.", "The energies here count from a higher, metastable form."], "adsorption_energy_eV": {"r²SCAN+rVV10": -3.97, "rev-vdW-DF2": -3.74, "vdW-DF2": null, "optB88-vdW": -3.92}, "why_null": {"vdW-DF2": "The slab doesn't keep its form in that functional, where atoms of the clean one moved by up to 1.0 Å."}, "agreement": "The 3 functionals agree on the sign. They span 0.23 eV, or 6% of r²SCAN+rVV10's value.", "log10_of_the_desorption_rate_per_s": {"about": "Only an estimate, which takes the binding energy for the barrier. Its prefactor of 1e16 per second is assumed, and could be off by two or three powers of ten. Each 0.1 eV of error in the energy is about another, and r²SCAN+rVV10 mostly binds too strongly, so the true rate is probably higher, and may lie outside the range. A reaction may come first.", "150 °C": {"r²SCAN+rVV10": -31, "range_over_the_functionals": [-31, -29]}, "300 °C": {"r²SCAN+rVV10": -19, "range_over_the_functionals": [-19, -17]}}, "in_r²SCAN+rVV10": {"geometry": {"about": "A bond here is a distance within 0.4 Å of the sum of two covalent radii, or 0.3 Å with H.", "binding": "2 of its O are each bonded to 1 Ti of the surface; its Ti is bonded to 2 Si of the surface; 1 of its H is bonded to 1 Ti of the surface.", "bonds_to_the_surface": {"adsorbate O (which had bonds to 1 C and 1 Ti) to surface Ti": {"ang": [1.94, 1.95], "bond_index_ICOBI": [0.6, 0.58]}, "adsorbate Ti (which had bonds to 4 O) to surface Si": {"ang": [2.62, 2.7], "bond_index_ICOBI": [0.44, 0.37]}, "adsorbate H (which had bonds to 1 C) to surface Ti": {"ang": [2.19], "bond_index_ICOBI": [0.04]}}, "height_of_its_lowest_O_over_the_outermost_Si_and_Ti_ang": 2.09, "its_most_changed_bonds_free_and_adsorbed_ang": {"Ti–O": [[1.804, 2.088], [1.808, 2.06], [1.811, 1.86], [1.8, 1.826]], "C–O": [[1.406, 1.429], [1.406, 1.426], [1.404, 1.387], [1.408, 1.396]], "C–H": [[1.092, 1.108], [1.091, 1.105], [1.092, 1.098], [1.092, 1.096]]}, "largest_move_in_the_slab_but_for_H_ang": {"Si": 0.25}, "shortest_distance_to_its_periodic_images_ang": 3.73}, "parts_of_the_energy_eV": {"straining_the_slab": 0.43, "straining_the_adsorbate": 2.76, "between_its_periodic_images_without_the_slab": -0.01, "joining_the_two_in_those_shapes": -7.15}, "rVV10's_term_within_the_whole_eV": -0.98, "bader_charges_e": {"net_on_the_adsorbate's_atoms": -0.56, "at_its_closest_bonds_before_and_after": {"adsorbate O (which had bonds to 1 C and 1 Ti)": [-1.17, -1.23], "adsorbate Ti (which had bonds to 4 O)": [2.26, 2.03], "surface Si": [-0.58, -0.72], "adsorbate H (which had bonds to 1 C)": [-0.01, -0.06]}}, "dipole_of_the_free_adsorbate_debye": 0.51, "work_function_clean_and_covered_eV": [3.84, 3.35], "d_band_centre_of_the_clean_site_from_the_fermi_level_eV": {"Ti": 0.96}, "other_relaxed_structures": [{"binding": "2 of its O are each bonded to 1 Ti of the surface; its Ti is bonded to 2 Si of the surface; 2 of its H are each bonded to 1 Ti of the surface.", "closest_bonds": ["adsorbate O (which had bonds to 1 C and 1 Ti) to surface Ti, 1.94 Å", "adsorbate O (which had bonds to 1 C and 1 Ti) to surface Ti, 1.94 Å"], "energy_from_the_same_zero_eV": -3.95}, {"binding": "2 of its O are each bonded to 1 Ti of the surface; its Ti is bonded to 2 Si of the surface; 1 of its H is bonded to 1 Ti of the surface.", "closest_bonds": ["adsorbate O (which had bonds to 1 C and 1 Ti) to surface Ti, 1.94 Å", "adsorbate O (which had bonds to 1 C and 1 Ti) to surface Ti, 1.95 Å"], "energy_from_the_same_zero_eV": -3.94}, {"binding": "2 of its O are each bonded to 1 Ti of the surface; its Ti is bonded to 2 Si of the surface; 1 of its O is bonded to 1 Si of the surface; 1 of its H is bonded to 1 Ti of the surface. Within the slab 2 Si–Si bonds opened and 2 Si–Si bonds formed.", "closest_bonds": ["adsorbate O (which had bonds to 1 C and 1 Ti) to surface Ti, 1.96 Å", "adsorbate Ti (which had bonds to 4 O) to surface Si, 2.41 Å"], "energy_from_the_same_zero_eV": -3.57}], "structure": {"about": "In Å, from the slab's nearest atom, with z along the outward normal.", "cell_ang": [[12.547, 0.0, 0.0], [-1.763, 12.492, 0.0], [0.0, 0.0, 30.0]], "adsorbate": ["Ti -0.40 -2.31 2.08", "C 1.72 0.71 3.38", "C 0.25 0.55 3.07", "O 0.05 -0.28 1.92", "H 2.18 -0.27 3.55", "H 2.23 1.20 2.56", "H 1.85 1.31 4.28", "H -0.28 0.09 3.91", "H -0.21 1.53 2.87", "C -4.19 -1.48 2.69", "C -2.87 -0.90 3.18", "O -1.85 -1.85 3.14", "H -4.92 -0.70 2.44", "H -4.65 -2.15 3.42", "H -3.97 -2.14 1.83", "H -2.61 -0.03 2.55", "H -2.99 -0.53 4.21", "C 3.42 -3.09 2.66", "C 2.27 -3.07 3.67", "O 1.05 -2.68 3.13", "H 3.51 -2.11 2.17", "H 3.22 -3.90 1.94", "H 4.36 -3.32 3.16", "H 2.17 -4.07 4.12", "H 2.53 -2.38 4.49", "C -0.62 -5.66 3.86", "C -1.67 -4.99 2.99", "O -1.05 -4.26 1.93", "H 0.00 -6.32 3.25", "H -1.10 -6.25 4.64", "H 0.01 -4.91 4.32", "H -2.34 -5.74 2.54", "H -2.28 -4.29 3.57"], "nearest_atoms_of_the_slab": ["Ti 0.00 0.00 0.00", "Ti -0.96 -4.57 0.01", "Ti -4.61 -1.49 -0.16", "Ti 3.64 -3.07 -0.14", "Si 0.93 -2.61 -0.16", "Si -1.86 -1.98 -0.17", "Si -3.74 -3.94 -0.24", "Si 1.86 -5.16 -0.22", "Si -2.85 0.62 -0.23", "Si 2.79 -0.63 -0.24", "Si -2.69 -6.91 -0.21", "Si 1.72 2.35 -0.22", "Si 4.47 -5.80 -0.11", "Si -5.43 1.24 -0.10", "Si -0.85 2.51 -0.18", "Si 5.32 -0.74 -0.20", "Si -6.27 -3.82 -0.19", "Si -0.11 -7.07 -0.19", "Ti 4.41 1.68 -0.20"]}}, "as_the_other_functionals_relaxed_it": {"rev-vdW-DF2": {"lattice_longer_by_percent": 0.6, "bond_from_its_O_to_Ti_ang": 1.95}, "optB88-vdW": {"lattice_longer_by_percent": 1.0, "binding": "2 of its O are each bonded to 1 Ti of the surface; its Ti is bonded to 2 Si of the surface.", "bond_from_its_O_to_Ti_ang": 1.95}}, "orbital_levels_from_the_vacuum_eV": {"about": "An empty level within 1.2 eV of the vacuum is left out.", "r²SCAN+rVV10": {"free_adsorbate": {"highest_filled": -6.29, "lowest_empty": -1.61}}}, "runs_below": "They are those on the slab with its adsorbate, and any that ran out of memory. The references' had like inputs, and are left out with their warnings. The first steps were stopped after six on purpose, which the DFT code can call a failure.", "run_times": ["relaxations with a learned potential, and not DFT (129 atoms): 64 s on one shared H100.", "search for poses with the learned potential PET-MAD-S 1.6.0 and D3 (129 atoms): 1,517 s on 16 vCPUs (AMD EPYC).", "r²SCAN+rVV10 first steps from several poses in the DFT code, 3 runs (129 atoms): 678 to 1,405 s each on 8 vCPUs (AMD EPYC).", "r²SCAN+rVV10 relaxation, 5 runs (129 atoms): 310 to 1,611 s each on 8 vCPUs (AMD EPYC).", "r²SCAN+rVV10 single point (129 atoms): 1,131 s on 32 vCPUs (AMD EPYC).", "r²SCAN+rVV10 single point, 3 runs (129 atoms): 360 to 434 s each on 16 vCPUs (AMD EPYC).", "rev-vdW-DF2 relaxation (129 atoms): 772 s on 8 vCPUs (AMD EPYC).", "rev-vdW-DF2 single point (129 atoms): 98 s on 16 vCPUs (AMD EPYC).", "vdW-DF2 relaxation (129 atoms): 2,086 s on 8 vCPUs (AMD EPYC).", "vdW-DF2 single point (129 atoms): 161 s on 16 vCPUs (AMD EPYC).", "optB88-vdW relaxation (129 atoms): 879 s on 8 vCPUs (Intel Xeon).", "optB88-vdW single point (129 atoms): 141 s on 16 vCPUs (AMD EPYC)."]}